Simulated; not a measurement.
{"formula": "CrSbTe4", "space_group": "C2/m", "property": "altermagnetism and spin splitting", "method": {"name": "r²SCAN+rVV10", "program": "dft", "known_error": "Its classing of a given order agreed with a second analysis for all 137 antiferromagnets in our tests, so it is as sure as the calculated order and structure."}, "notes": ["The values leave out spin–orbit coupling.", "The remaining notes are on the crystal's structure and ground state.", "r²SCAN+rVV10 can give a metal moments that are too large, or that the real one lacks, and can choose the wrong order."], "values": {"is_altermagnet": false, "largest_spin_moment_within_a_sphere_μB": 3.07}, "structure": {"cell": {"a": 13.633, "b": 4.036, "c": 7.264, "beta": 119.93}, "sites": [["Cr", "2a", 0, 0, 0], ["Sb", "2d", 0, 0.5, 0.5], ["Te", "4i", 0.1409, 0, 0.8303], ["Te", "4i", 0.3727, 0, 0.7314]], "relaxed_in": "r²SCAN+rVV10", "starting_structure": "a calculated one from the Alexandria database"}, "ground_state": {"method": "r²SCAN+rVV10", "program": "dft", "energy_above_hull_meV_per_atom": 41, "magnetic_order": "antiferromagnetic"}, "notes_on_the_results": {"notes": ["In the calculated order, spins are parallel out to 4.04 Å, and opposed in all of the Cr–Cr pairs at 7.11 Å and in none at 7.26 Å. The real crystal's pattern can be another.", "It isn't an altermagnet, since a translation takes one spin's atoms to the other's, which makes the two spins' bands the same at every k-point. None of the orders that were searched is one."]}}